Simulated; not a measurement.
{"formula": "CsRbUCl6", "space_group": "P-31c", "property": "band gap", "method": {"name": "HSE06, without phonons or spin–orbit coupling", "program": "dft", "known_error": "We have no test on such magnets, and in our tests on four magnetic dioxides of actinides HSE06 missed the measured gap by 0.3 eV on average."}, "notes": ["HSE06's band edges were sought on its k-mesh, at points where the ground state's bands lie at or near their edges, and where its own levels pointed to a narrower gap. So a place that symmetry doesn't fix is usually taken from those bands, and is only rough.", "Spin–orbit coupling, which is left out, splits a partly filled f shell, and may change this gap markedly.", "Coordinates of k are in the reciprocal axes of the conventional cell.", "The remaining notes are on the crystal's structure and ground state.", "The ground state's moments on uranium are the spins alone, without the orbital moments that spin–orbit coupling brings. The real moments on uranium, and their order, may be quite different, or they may vanish.", "r²SCAN+U can choose the wrong magnetic order, or give one to a crystal that really has none."], "caution": "Some of these results are doubtful; see the notes after them.", "structure": {"cell": {"a": 8.295, "c": 11.505}, "sites": [["Cs", "2c", "1/3", "2/3", 0.25], ["Rb", "2b", 0, 0, 0], ["U", "2d", "2/3", "1/3", 0.25], ["Cl", "12i", 0.0784, 0.4005, 0.6185]], "relaxed_in": "r²SCAN+U (U = 1 eV on uranium)", "starting_structure": "a calculated one from the Alexandria database"}, "values": {"band_gap_eV": 3.32, "gap_type": "direct", "valence_top_at": "near k = (0.67, −0.33, 0.03)", "conduction_bottom_at": "near k = (0.67, −0.33, 0.03)", "least_direct_gap_eV": 3.32, "band_gap_with_spin_orbit_eV": null, "sizes_of_the_largest_moments_within_atomic_spheres_μB": {"U": 1.88}}, "ground_state": {"method": "r²SCAN+U", "program": "dft", "energy_above_hull_meV_per_atom": 39, "band_gap_eV": 1.92, "band_gap_with_spin_orbit_eV": 1.56, "magnetic_order": "ferromagnetic", "kind_of_order_is_decided_in_this_method": false}, "notes_on_the_results": {"notes": ["Both edges belong to the majority spin.", "The valence bands are as high at Γ, to within 0.01 eV.", "HSE06's state is the lower of two that were found with the d or f orbitals filled differently, by 91 meV per atom.", "HSE06 with spin–orbit coupling isn't set up here for magnets. The change that the coupling makes in r²SCAN+U would leave a gap of 2.96 eV, but what it does to this partly filled shell there needn't hold in HSE06.", "The remaining notes are on the crystal's structure and ground state.", "The magnetic order is undecided, since the lowest states are too close to rank with confidence. The spins lie 7.5 Å or more apart and hardly couple, so they would be paramagnetic at all but the lowest temperatures."]}, "run_times": {"this_property": ["HSE06 single point with band energies (18 atoms, 12 k-points, bands at 3 k-points, spin-polarised): 7.0 min on 16 vCPUs (Intel Xeon).", "HSE06 single point with band energies (18 atoms, 12 k-points, bands at 3 k-points, spin-polarised): 6.3 min on 32 vCPUs (Intel Xeon).", "PBEsol+U single point, 2 runs (18 atoms, 3 k-points, spin-polarised): 17 to 19 s each on 4 vCPUs (Intel Xeon).", "PBEsol+U search for the lowest filling of the orbitals (18 atoms, 3 k-points, spin-polarised, light settings): 61 s on 4 vCPUs (Intel Xeon).", "Together these used 5.3 vCPU-hours."]}}